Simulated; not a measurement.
{"formula": "Y4SiAs2S", "space_group": "P2/m", "property": "optical response and colour of a metal", "method": {"name": "r²SCAN", "program": "dft", "known_error": "In our tests on 21 metals, its reflectance near 633 nm missed the measured one by 4 percentage points in the median, but by 19 to 28 in copper, TiN and AuAl₂, and in an earlier test by 38 in VN."}, "notes": ["The spectrum is that of independent particles, without local fields or spin–orbit coupling. The free electrons' damping isn't calculated, but taken as 0.1 eV. The transitions between bands are smeared by 0.1 eV, and their lifetimes, which would smooth peaks and dips, are left out.", "A reflectance is a flat surface's at normal incidence, and the colour is that of its mirror reflection in daylight. They and ε are means over polarisations. The film is free-standing and has that mean ε, and the sunlight is AM1.5G. The sphere is far smaller than the wavelength, and a value for a range is a mean over photon energy.", "The lowest plasmon is taken as the first energy at which ε₁ rises through zero with an ε₂ under 2, or under 5 if that zero is sharp. The strongest peak of energy loss can lie far higher. Over 8 eV ε₁ often grazes zero, so the plasmon can be many eV wide, and another zero could have counted. Its energy hasn't been tested against measurement."], "structure": {"cell": {"a": 7.065, "b": 4.076, "c": 7.074, "beta": 109.31}, "sites": [["Y", "2m", 0.2497, 0, 0.7545], ["Y", "2n", 0.2475, 0.5, 0.2484], ["Si", "1a", 0, 0, 0], ["As", "1e", 0.5, 0.5, 0], ["As", "1g", 0.5, 0, 0.5], ["S", "1f", 0, 0.5, 0.5]], "relaxed_in": "r²SCAN", "starting_structure": "a calculated one from the Alexandria database"}, "values": {"unscreened_plasma_energy_of_free_electrons_eV": 2.04, "least_unscreened_plasma_energy_over_polarisations_eV": 1.82, "polarisation_of_plasmon_and_onset": "in the direction in which the crystal conducts best", "lowest_plasmon_eV": 16.26, "interband_onset_eV": null, "reflectance_percent": {"450 nm": 34, "550 nm": 35, "633 nm": 35, "650 nm": 35}, "permittivity_at_633_nm": {"ε1": 6.6, "ε2": 9.3}, "interband_ε2": {"0.5 eV": 17, "0.75 eV": 18, "1 eV": 14, "1.25 eV": 12, "1.5 eV": 10, "2 eV": 9.2, "3 eV": 8.5, "5 eV": 8.5}, "colour_CIELAB": {"L*": 65, "a*": 0, "b*": 1, "C*": 1}, "sunlight_absorbed_by_an_opaque_piece_percent": 62, "daylight_through_a_10_nm_film_percent": 42, "width_of_hyperbolic_range_eV": 0.0, "absorption_of_a_small_sphere_in_water_um2_per_um3": {"400 to 700 nm": 14, "700 to 1350 nm": 7.3}, "mean_interband_ε2_from_800_to_2500_nm": 14}, "ground_state": {"method": "r²SCAN", "program": "dft", "energy_above_hull_meV_per_atom": 35, "magnetic_order": "none"}, "notes_on_the_results": {"notes": ["The free electrons' plasma energy is 2.04 eV (2.2 at 29° from a, 2.1 along b and 1.8 at 49° from c). The plasmon is given for light polarised in the direction in which the crystal conducts best. That polarisation's ε₁ first rises through zero at 0.44 eV, but with an ε₂ of 12 that is too damped to count as a plasmon. The lowest zero that is sharp, or has little loss, is the plasmon at 16.26 eV.", "Up to 8 eV, the mean ε₂ of the transitions between bands has a local peak of 18 at 0.6 eV. For light polarised in the direction in which the crystal conducts best, the ε₂ of the transitions between bands is already over 1 at 0.3 eV, the lowest energy that is looked at, so no onset is given. A clear window, in which it stays under 1 just above the plasmon, is looked for only where the plasmon lies under 5 eV.", "The absorption of a small sphere of it in water has no strong, clear peak between 0.5 and 5 eV, but rises to 43 μm² per μm³ by 5 eV. The sphere's plasmon needs ε₁ near −3.5 and a small ε₂.", "From 5.46 eV to 6.57 eV, ε₁ is negative for one polarisation and positive for another, and that is the widest of several such stretches. But to count as hyperbolic it has to be larger in size than ε₂ in both, and no such range is 0.05 eV wide. Within that stretch it comes nearest at 6.36 eV, where ε is −0.42 + 6.7i nearly perpendicular to the bc plane and 0.39 + 6.4i at 5° from c."]}, "run_times": {"this_property": ["r²SCAN single point with independent-particle optics (8 atoms, 324 k-points, 118 bands, k·p interpolation between the k-points): 2.2 min on 4 vCPUs (AMD EPYC)."]}}